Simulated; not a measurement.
{"formula": "BaPdSn4", "space_group": "Cmcm", "property": "relaxed structure and formation energy", "method": {"name": "r²SCAN", "program": "dft", "known_error": "On alloys and other crystals with few anions or none in our tests, it missed measured formation enthalpies by 0.05 eV per atom and volumes by 1.5% on average. Its competing phases and elements may have used any of our builds. Put on one zero, their energies agreed within 0.13 meV per atom in nine of ten, but about one magnetic run in fifty ended in another state."}, "notes": ["A learned potential took the relaxation's first steps, and DFT finished it. No distortion of lower symmetry was looked for, except any that an order of spins or orbitals brings, so the crystal may be unstable against one.", "The values with spin–orbit coupling rest on a further run, with no atom moved. All the others leave it out.", "The hull is built from a list of measured and predicted phases of these elements, in the same method. Most of those were relaxed by a learned potential and then loosely by DFT, which in a few left the potential's cell as it was.", "In our tests the cohesive energies of 22 transition metals missed by 0.4 eV per atom on average, and a compound carries its elements' errors in proportion.", "The states at the Fermi level are averaged over about 0.1 eV.", "A label such as Sn1 counts that element's sites, in the structure's order.", "The formation energy is relative to bcc Ba, fcc Pd (ferromagnetic in r²SCAN, unlike the real metal; the moments lower that metal by about 10 meV per Pd atom) and grey Sn.", "Our list of phases has no other structure of this formula, so none was compared.", "r²SCAN puts grey tin, the reference for Sn, about 0.1 eV per atom too far below white tin, the metal (against the real difference in Mehl et al., arXiv:2010.07168). So a metal's formation energy can be about 0.1 eV too high for each Sn atom, as our fit to measured intermetallics also finds, with a wide scatter. That changes its energy above the hull only where elemental Sn is a competing phase."], "structure": {"cell": {"a": 4.695, "b": 18.532, "c": 7.409}, "sites": [["Ba", "4c", 0, 0.3835, 0.25], ["Pd", "4c", 0, 0.7145, 0.25], ["Sn", "4a", 0, 0, 0], ["Sn", "4c", 0, 0.5702, 0.25], ["Sn", "8f", 0, 0.1902, 0.0462]], "relaxed_in": "r²SCAN", "before_relaxation": {"source": "a calculated one from the Alexandria database", "space_group": "Cmcm", "cell": {"a": 4.706, "b": 18.616, "c": 7.49}, "sites": [["Ba", "4c", 0, 0.3836, 0.25], ["Pd", "4c", 0, 0.718, 0.25], ["Sn", "4a", 0, 0, 0], ["Sn", "4c", 0, 0.5722, 0.25], ["Sn", "8f", 0, 0.1887, 0.0463]]}}, "values": {"formation_energy_eV_per_atom": -0.476, "energy_above_hull_meV_per_atom": 86, "cohesive_energy_eV_per_atom": 3.67, "band_gap_eV": 0.0, "states_at_fermi_level_per_eV_per_atom": 0.47, "unenhanced_sommerfeld_coefficient_mJ_per_K2_per_mol_of_atoms": 1.11, "density_g_per_cm3": 7.4, "volume_Å3_per_atom": 26.86, "magnetic_order": "none", "formation_energy_with_spin_orbit_eV_per_atom": -0.474, "band_gap_with_spin_orbit_eV": 0.0, "states_at_fermi_level_with_spin_orbit_per_eV_per_atom": 0.46, "dimensions_of_bonding": 3, "is_polar": false, "nearest_neighbours_Å": {"Pd–Sn": 2.67, "Sn–Sn": 3.02, "Ba–Sn": 3.46}, "neighbours": {"Ba": "13 Sn at 3.46 to 3.89 Å and 2 Pd at 3.91 Å", "Pd": "7 Sn (1 at 2.67, 2 at 2.82 and 4 at 2.83 Å) and 2 Ba at 3.91 Å", "Sn1": "8 Sn (4 at 3.26, 2 at 3.54 and 2 at 3.70 Å) and 4 Ba at 3.69 Å", "Sn2": "1 Pd at 2.67 Å, 8 Sn (4 at 3.26 and 4 at 3.57 Å) and 3 Ba (1 at 3.46 and 2 at 3.80 Å) [distorted cuboctahedron]", "Sn3": "3 Pd (1 at 2.82 and 2 at 2.83 Å), 6 Sn at 3.02 to 3.57 Å and 3 Ba (2 at 3.49 and 1 at 3.89 Å)"}, "lowest_mixture_of_other_formulas": [{"formula": "BaPdSn3", "space_group": "I4mm", "share_of_atoms": 0.833, "formation_energy_eV_per_atom": -0.674, "structure_is_from": "the Materials Project"}, {"formula": "Sn", "share_of_atoms": 0.167}], "energy_above_that_mixture_meV_per_atom": 86}, "notes_on_the_results": {"notes": ["No lower state came from starting with parallel or opposed spins."]}, "run_times": {"relaxation_and_ground_state": ["The learned potential PET-MAD, first guess at the structure, which DFT may not use (12 atoms): 11 s on 4 vCPUs (Intel Xeon).", "r²SCAN single point, 3 runs (12 atoms): from 15 s (144 k-points, light settings) to 32 s (36 k-points, spin-polarised) on 4 vCPUs (Intel Xeon), summing to 63 s.", "r²SCAN single point, 8 runs: from 7 s (12 atoms, 135 k-points, spin-polarised, light settings) to 66 s (24 atoms, 72 k-points, spin-polarised, light settings) on 16 vCPUs, summing to 3.9 min.", "r²SCAN relaxation, 2 runs (12 atoms): 25 s (120 k-points, 4 steps) and 46 s (360 k-points, 5 steps) on 16 vCPUs (Intel Xeon).", "r²SCAN single point with band energies (12 atoms, 162 k-points, bands at 152 k-points): 26 s on 16 vCPUs (Intel Xeon).", "r²SCAN single point with density of states (12 atoms, 72 k-points, 576-point k-mesh for the density of states): 13 s on 16 vCPUs (AMD EPYC).", "r²SCAN+SOC single point with density of states (12 atoms, 72 k-points, 576-point k-mesh for the density of states): 25 s on 16 vCPUs (AMD EPYC).", "Together these used 1.7 vCPU-hours."]}}